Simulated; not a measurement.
{"formula": "CsPbI3", "space_group": "Pnma", "property": "relaxed structure and ground state", "method": {"name": "vdW-DF-cx", "program": "VASP 6.6.1", "in_general": "The crystal is relaxed with density functional theory in VASP, a plane-wave PAW code, using vdW-DF-cx, a nonlocal van der Waals functional, with spin. DFT starts from a learned potential's guess (PET-MAD or PET-OMat) where that lies near the starting structure, and from the starting structure too where the guess goes far. A few collinear magnetic orders are tried wherever a moment survives, and the relaxation keeps the starting symmetry unless such an order lowers it. All this is at 0 K, for perfectly ordered crystals, without zero-point energy, spin–orbit coupling or a Hubbard U. VASP gives the energies, forces and stresses, and our own optimiser moves the atoms and the cell, with the stress corrected for the finite cutoff.", "caveats": ["Spin–orbit coupling, which is left out, may narrow this gap. In our tests on 186 insulators with lead, pooled over methods from PBE and r²SCAN to hybrids and G₀W₀, it took 0.3 eV off the gap in the median, and up to 1.4.", "Two forms have this group. This is the yellow one, and the black perovskite is calculated apart."]}, "structure": {"cell": {"a": 10.399, "b": 4.763, "c": 17.704}, "sites": [["Cs", "4c", 0.0822, 0.25, 0.1714], ["Pb", "4c", 0.3404, 0.25, 0.9392], ["I", "4c", 0.2005, 0.25, 0.7854], ["I", "4c", 0.3395, 0.25, 0.5019], ["I", "4c", 0.465, 0.25, 0.1141]], "relaxed_in": "vdW-DF-cx", "starting_structure": "a measured one from the Crystallography Open Database", "before_relaxation": {"space_group": "Pnma", "cell": {"a": 10.45, "b": 4.796, "c": 17.76}, "sites": [["Cs", "4c", 0.0843, 0.25, 0.1709], ["Pb", "4c", 0.3397, 0.25, 0.938], ["I", "4c", 0.2009, 0.25, 0.7872], ["I", "4c", 0.3367, 0.25, 0.5016], ["I", "4c", 0.4681, 0.25, 0.1145]]}}, "values": {"volume_Å3_per_atom": 43.84, "density_g_per_cm3": 5.46, "formation_energy_eV_per_atom": -1.046, "band_gap_eV": 2.44, "least_direct_gap_eV": 2.47, "magnetic_order": "none"}, "measured": ["Measured at 295 K: a = 10.450 Å, b = 4.796 Å and c = 17.760 Å (Straus et al., Journal of the American Chemical Society, 2019; COD 4127358). The relaxed volume is 1.5% smaller. In the measured cell, the relaxed fractional coordinates put every atom within 0.04 Å of its measured place."], "notes_on_the_results": {"notes": ["Relaxed CsPbI₃: space group Pnma, 20 atoms in the primitive cell, 43.84 Å³ per atom, 5.46 g/cm³", "Neighbours: Cs has 9 I at 3.85 to 4.11 Å. Pb has 6 I at 3.09 to 3.36 Å [PbI₆ octahedron, angles 85 to 95°]. I1 has 1 Pb at 3.09 Å and 4 Cs (2 at 3.85 and 2 at 3.86 Å). I2 has 2 Pb at 3.23 Å (95° apart) and 3 Cs (2 at 3.92 and 1 at 3.97 Å). I3 has 3 Pb (2 at 3.26 and 1 at 3.36 Å) and 2 Cs at 3.99 and 4.11 Å.", "Formation energy: −1.046 eV per atom, from bcc Cs (space group Im-3m), fcc Pb (space group Fm-3m) and solid I₂ (space group Cmce).", "Magnetism: no moments survive from a start with parallel spins.", "Band gap (vdW-DF-cx): 2.44 eV, indirect, from a point near k = (0, 0.16, 0) to the zone-boundary point k = (0.5, 0, 0.5). The least direct gap is 2.47 eV, at a point near k = (0.39, 0, 0). Spin–orbit coupling, which is left out, may narrow this gap. In our tests on 186 insulators with lead, pooled over methods from PBE and r²SCAN to hybrids and G₀W₀, it took 0.3 eV off the gap in the median, and up to 1.4. Here k is in the reciprocal axes of the conventional cell."]}, "run_times": {"this_calculation": ["VASP, vdW-DF-cx single point (20 atoms, 6 k-points, spin-polarised, light settings): 2.2 min on 32 vCPUs (AMD EPYC).", "The learned potential PET-OMat, finite-difference Hessian to precondition DFT's relaxation, 2 runs (20 atoms): 9 to 15 s each on 4 vCPUs (AMD EPYC).", "VASP, vdW-DF-cx relaxation, 2 runs (20 atoms): 5.5 min (6 k-points, 4 steps) and 9.2 min (30 k-points, 3 steps) on 32 vCPUs.", "VASP, vdW-DF-cx single point with band energies (20 atoms, 12 k-points, bands at 76 k-points): 9.0 min on 32 vCPUs (AMD EPYC).", "Together these used 14 vCPU-hours."]}}